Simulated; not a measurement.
{"formula": "Mg5Ga2Al", "space_group": "P6_3/mmc", "property": "plasma frequency and Fermi velocity", "method": {"name": "r²SCAN", "program": "The DFT code and BoltzTraP2 26.3.1", "known_error": "In our tests on 28 metals, its plasma frequencies missed the measured ones by 13% in the median and were mostly too high, most of all in the magnets Fe and FeSn, at 1.7 and 2.6 times the measured."}, "notes": ["BoltzTraP2 interpolated the bands from 2320 irreducible k-points. The sums over the Fermi surface are at 300 K, without spin–orbit coupling. The plasma frequency is Drude's, unscreened. All electrons are taken to have one mean free path λ, which isn't calculated. Correlations that make electrons heavier are left out."], "structure": {"cell": {"a": 4.705, "c": 17.535}, "sites": [["Mg", "2c", "1/3", "2/3", 0.25], ["Mg", "4e", 0, 0, 0.1577], ["Mg", "4f", "1/3", "2/3", 0.0541], ["Ga", "4f", "1/3", "2/3", 0.6032], ["Al", "2d", "1/3", "2/3", 0.75]], "relaxed_in": "r²SCAN", "starting_structure": "a calculated one from the Alexandria database"}, "values": {"plasma_frequency_eV": 4.77, "rms_fermi_velocity_1e5_m_per_s": 8.21, "resistivity_times_mean_free_path_1e-16_ohm_m2": 18.4, "lowest_plasma_frequency_eV": 3.73, "highest_plasma_frequency_eV": 5.21, "resistivity_times_mean_free_path_along_best_axis_1e-16_ohm_m2": 15.7, "resistivity_times_mean_free_path_along_worst_axis_1e-16_ohm_m2": 28.1}, "ground_state": {"method": "r²SCAN", "program": "dft", "energy_above_hull_meV_per_atom": 83, "magnetic_order": "none"}, "notes_on_the_results": {"notes": ["The plasma frequency is 5.21 eV in the ab plane and 3.73 along c, with a root mean square of 4.77. On their own k-mesh, these sums have 0.27 states per eV and atom at the Fermi level.", "The resistivity times λ is 15.7 × 10⁻¹⁶ Ω m² in the ab plane and 28.1 along c, with a harmonic mean of 18.4."]}, "run_times": {"this_property": ["r²SCAN single point with band energies, 12 runs (16 atoms, 243 k-points): from 7 s (bands at 28 k-points) to 45 s (bands at 1,160 k-points) on 16 vCPUs, summing to 4.6 min.", "BoltzTraP2, band interpolation and Boltzmann transport, 6 runs (16 atoms, 10 bands): from 6 s (28 irreducible k-points) to 53 s (2,320 irreducible k-points) on 4 vCPUs (Intel Xeon), summing to 1.7 min.", "Together these used 80 vCPU-minutes."]}}